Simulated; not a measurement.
{"formula": "Tl3POS3", "space_group": "P6_3", "property": "band gap", "method": {"name": "HSE06, without phonons or spin–orbit coupling, but for the values that name the coupling", "program": "dft", "known_error": "In our tests on 150 semiconductors to which it gave 1 to 4 eV, HSE06 missed the measured gap by 0.3 eV on average, and was up to about 1 eV too narrow in ionic ones."}, "notes": ["HSE06's band edges were sought on its k-mesh, at points where the ground state's bands lie at or near their edges, and where its own levels pointed to a narrower gap. So a place that symmetry doesn't fix is usually taken from those bands, and is only rough.", "The change that spin–orbit coupling makes to the gap is from HSE06 made self-consistent with it.", "In our tests on 16 gaps under 4 eV, HSE06 with the coupling was 0.2 eV narrower than measured on average, and it can be 1 eV narrower in an ionic crystal.", "Coordinates of k are in the reciprocal axes of the conventional cell."], "structure": {"cell": {"a": 8.904, "c": 6.151}, "sites": [["Tl", "6c", 0.0808, 0.3461, 0], ["P", "2b", "1/3", "2/3", 0.3838], ["O", "2b", "1/3", "2/3", 0.134], ["S", "6c", 0.1109, 0.4553, 0.4956]], "relaxed_in": "r²SCAN+rVV10", "starting_structure": "a calculated one, made by putting other elements into a structure from the Materials Project or the Crystallography Open Database and relaxing it with the learned potential PET-OMat"}, "values": {"band_gap_eV": 2.52, "gap_type": "indirect", "valence_top_at": "L", "conduction_bottom_at": "Γ", "least_direct_gap_eV": 2.92, "least_direct_gap_at": "near k = (0, 0, 0.36)", "band_gap_with_spin_orbit_eV": 2.4, "least_direct_gap_with_spin_orbit_eV": 2.75}, "ground_state": {"method": "r²SCAN+rVV10", "program": "dft", "energy_above_hull_meV_per_atom": 38, "band_gap_eV": 2.05, "band_gap_with_spin_orbit_eV": 1.94, "magnetic_order": "none"}, "run_times": {"this_property": ["HSE06 single point with band energies, 2 runs (16 atoms): 13 s (12 k-points, bands at 4 k-points) and 1.9 min (36 k-points, bands at 5 k-points) on 16 vCPUs.", "HSE06+SOC single point with band energies (16 atoms, 12 k-points, bands at 4 k-points): 3.0 min on 32 vCPUs (Intel Xeon).", "Together these used 2.2 vCPU-hours."]}}